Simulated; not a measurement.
{"formula": "C20H17N3", "space_group": "P2_1", "property": "band gap", "method": {"name": "HSE06, without phonons or spin–orbit coupling, but for the values that name the coupling", "program": "dft", "known_error": ""}, "notes": ["HSE06's band edges were sought on its k-mesh, at points where the ground state's bands lie at or near their edges, and where its own levels pointed to a narrower gap. So a place that symmetry doesn't fix is usually taken from those bands, and is only rough.", "Coordinates of k are in the reciprocal axes of the conventional cell."], "values": {"band_gap_eV": 2.27, "gap_type": "indirect, but nearly direct", "valence_top_at": "zone-boundary point k = (0.5, 0, −0.5)", "conduction_bottom_at": "near k = (0, 0.17, 0.5)", "least_direct_gap_eV": 2.28, "least_direct_gap_at": "zone-boundary point k = (0, 0, 0.5)", "band_gap_with_spin_orbit_eV": 2.27}, "structure": {"cell": {"a": 10.008, "b": 6.862, "c": 10.301, "beta": 91.29}, "sites": [["C", "2a", 0.0117, 0, 0.2679], ["C", "2a", 0.0112, 0.0401, 0.5063], ["C", "2a", 0.0186, 0.9892, 0.7472], ["C", "2a", 0.0808, 0.0497, 0.3855], ["C", "2a", 0.0827, 0.993, 0.1517], ["C", "2a", 0.0795, 0.0167, 0.6262], ["C", "2a", 0.1329, 0.5457, 0.5038], ["C", "2a", 0.192, 0.4052, 0.8548], ["C", "2a", 0.1973, 0.4949, 0.6239], ["C", "2a", 0.2159, 0.0423, 0.1501], ["C", "2a", 0.214, 0.5982, 0.399], ["C", "2a", 0.2157, 0.1076, 0.3781], ["C", "2a", 0.2192, 0.9958, 0.6451], ["C", "2a", 0.2412, 0.5859, 0.9278], ["C", "2a", 0.2828, 0.105, 0.2631], ["C", "2a", 0.3253, 0.5371, 0.0487], ["C", "2a", 0.3378, 0.4796, 0.6291], ["C", "2a", 0.351, 0.5869, 0.4072], ["C", "2a", 0.4126, 0.5215, 0.5222], ["C", "2a", 0.4501, 0.4195, 0.0193], ["H", "2a", 0.033, 0.9575, 0.0608], ["H", "2a", 0.1238, 0.3204, 0.9134], ["H", "2a", 0.1544, 0.6726, 0.9545], ["H", "2a", 0.1678, 0.6518, 0.3102], ["H", "2a", 0.2666, 0.0378, 0.0582], ["H", "2a", 0.2666, 0.1622, 0.4641], ["H", "2a", 0.264, 0.458, 0.1177], ["H", "2a", 0.2731, 0.3068, 0.8309], ["H", "2a", 0.2997, 0.6756, 0.8617], ["H", "2a", 0.3538, 0.6742, 0.0961], ["H", "2a", 0.3853, 0.1563, 0.2605], ["H", "2a", 0.389, 0.437, 0.718], ["H", "2a", 0.4113, 0.6263, 0.3253], ["H", "2a", 0.4253, 0.2713, 0.9888], ["H", "2a", 0.4828, 0.9092, 0.8957], ["H", "2a", 0.4798, 0.0058, 0.4723], ["H", "2a", 0.5056, 0.4862, 0.9405], ["N", "2a", 0.0183, 0.4636, 0.1481], ["N", "2a", 0.123, 0.4583, 0.7323], ["N", "2a", 0.331, 0.9769, 0.6757]], "relaxed_in": "r²SCAN+rVV10", "starting_structure": "a measured one from the Crystallography Open Database"}, "ground_state": {"method": "r²SCAN+rVV10", "program": "dft", "energy_above_hull_meV_per_atom": 197, "band_gap_eV": 1.73, "magnetic_order": "none"}, "notes_on_the_results": {"notes": ["Spin–orbit coupling doesn't change the gap in r²SCAN on this structure, and so is taken not to change HSE06's."]}, "run_times": {"this_property": ["HSE06 single point with band energies (80 atoms, 18 k-points, bands at 7 k-points): 62 s on 32 vCPUs (Intel Xeon).", "r²SCAN single point, 2 runs (80 atoms): 17 s (18 k-points) and 23 s (54 k-points) on 16 vCPUs.", "r²SCAN single point with band energies, 3 runs (80 atoms, 18 k-points): from 28 s (bands at 15 k-points) to 82 s (bands at 60 k-points) on 16 vCPUs (Intel Xeon), summing to 2.5 min.", "r²SCAN+SOC single point with band energies (80 atoms, 18 k-points, with a search for the band edges over many further k-points): 4.9 min on 16 vCPUs (Intel Xeon).", "Together these used 2.7 vCPU-hours.", "Of these, the runs added for a study of the band edges with spin–orbit coupling (methods run: r²SCAN, r²SCAN+SOC) used 2.2 vCPU-hours.", "A calculation may also rest on runs that weren't added for it."]}}